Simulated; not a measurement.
{"formula": "Cd2Sb2O7", "space_group": "Fd-3m", "property": "band gap under pressure", "method": {"name": "r²SCAN, from cells of slightly less and more volume with the shape and atoms relaxed, at 0 K", "program": "dft", "known_error": "In our tests of r²SCAN on nine mostly stiff crystals without moments, the gap's dE/d ln V was on average 1.0 eV from the measured one and its dE/dP 7 meV per GPa, though a soft crystal's error per GPa can be many times that."}, "notes": ["The slopes leave out spin–orbit coupling, which can change them.", "The remaining notes are on the crystal's structure and ground state.", "The gap of an oxide of Zn, Cd, In or tetravalent Sn in r²SCAN is often half the real one."], "values": {"gap_slope_with_pressure_meV_per_GPa": 43.4, "gap_slope_with_log_volume_eV": -7.74, "least_direct_gap_slope_with_log_volume_eV": -7.49, "hydrostatic_bulk_modulus_GPa": 178}, "structure": {"origin_choice": 2, "cell": {"a": 10.299}, "sites": [["Cd", "16c", 0, 0, 0], ["Sb", "16d", 0.5, 0.5, 0.5], ["O", "8a", 0.125, 0.125, 0.125], ["O", "48f", 0.4271, 0.125, 0.125]], "relaxed_in": "r²SCAN", "starting_structure": "a calculated one from the Materials Project"}, "ground_state": {"method": "r²SCAN", "program": "dft", "energy_above_hull_meV_per_atom": 0, "band_gap_eV": 1.32, "band_gap_with_spin_orbit_eV": 1.31, "magnetic_order": "none"}, "notes_on_the_results": {"notes": ["With 2% less and more volume (steps of 0.02 in ln V), and the shape and atoms relaxed, the pressure changes by +3.73 and −3.41 GPa, which is a bulk modulus of 178 GPa.", "The r²SCAN gap changes by +154 meV when squeezed and by −155 meV when stretched, so dE/d ln V is −7.74 eV and dE/dP is 43.4 meV per GPa.", "The least direct gap changes by +149 meV when squeezed and by −150 meV when stretched, so its dE/d ln V is −7.49 eV and its dE/dP is 42.0 meV per GPa."]}, "run_times": {"this_property": ["r²SCAN relaxation in a fixed cell, 3 runs (22 atoms, 5×5×5 k-mesh): from 5 s (1 step) to 10 s (3 steps) on 16 vCPUs (AMD EPYC), summing to 25 s.", "r²SCAN single point with band energies, 3 runs (22 atoms, 4×4×4 k-mesh, bands at 10 k-points): 12 to 13 s each on 4 vCPUs (AMD EPYC), summing to 38 s.", "Together these used 9.2 vCPU-minutes."]}}